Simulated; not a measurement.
{"formula": "LaNi2In", "space_group": "Pmma", "property": "Bader charges", "method": {"name": "r²SCAN, with Bader's analysis of the density", "program": "our DFT code", "known_error": "In our tests on over 100 crystals, our DFT code's and VASP's mean charges of an element differed by 0.01 e in the median, and by about 0.3 e at most, in perchlorates, where our DFT code's match a calculation with all the electrons."}, "notes": ["Sites are numbered by element in the order of the structure's list, and are given only where an element's atoms differ by 0.05 e or more.", "A Bader charge is not an oxidation state: in a salt it's usually smaller, and in an alloy it also counts how the atoms share the space.", "Our own script averages the atoms' charges, and gives any maximum of the density on a bond between two like atoms of a non-metal or metalloid to those atoms.", "Electrons between the atoms, as in an electride, count as an atom's unless the density has a maximum there."], "values": {"mean_charges_e": {"La": 1.32, "Ni": -0.47, "In": -0.38}, "charges_of_unlike_sites_e": {"Ni1": -0.43, "Ni2": -0.51}, "mean_basin_volumes_Å3": {"La": 22.3, "Ni": 14.5, "In": 26.0}}, "structure": {"cell": {"a": 5.264, "b": 4.108, "c": 7.153}, "sites": [["La", "2e", 0.25, 0, 0.2719], ["Ni", "2b", 0, 0.5, 0], ["Ni", "2e", 0.25, 0, 0.8942], ["In", "2f", 0.25, 0.5, 0.6645]], "relaxed_in": "r²SCAN", "starting_structure": "a calculated one from the Materials Project"}, "ground_state": {"method": "r²SCAN", "program": "our DFT code", "energy_above_hull_meV_per_atom": 4, "magnetic_order": "none"}, "run_times": {"this_property": ["Our DFT code, r²SCAN single point with Bader charges (8 atoms, 560 k-points): 27 s on 4 vCPUs (AMD EPYC)."]}}